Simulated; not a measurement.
{"formula": "Au12Zn5Al2", "space_group": "C2/m", "property": "Mössbauer parameters", "of": {"nucleus": "197Au"}, "method": {"name": "r²SCAN", "program": "dft", "known_error": "Those of linear gold(I) were 11 to 38% too small, and those of square-planar gold(III) up to 1.9 mm/s off, most of all where the measured one is near zero."}, "notes": ["Spin–orbit coupling is left out, which can move the gradients at and beside Au. In our tests it moved some heavy elements' by next to nothing, and Bi's in Bi₂Se₃ by over half.", "The line was fitted to shifts from −1.47 to +2.45 mm/s, so one outside that range may be further off."], "caution": "Some of these results are doubtful; see the notes after them.", "values": {"sites": {"Au1": {"isomer_shift_mm_per_s": null, "quadrupole_splitting_mm_per_s": -1.43, "Vzz_1e21_V_per_m2": -12.2, "asymmetry": 0.8, "Vzz_axis": "at 69° to its shortest bond (to Al)"}, "Au2": {"isomer_shift_mm_per_s": null, "quadrupole_splitting_mm_per_s": 0.2, "Vzz_1e21_V_per_m2": 1.75, "asymmetry": 0.8, "Vzz_axis": "towards a neighbouring Zn"}, "Au3": {"isomer_shift_mm_per_s": null, "quadrupole_splitting_mm_per_s": -0.7, "Vzz_1e21_V_per_m2": -6.54, "asymmetry": 0.3, "Vzz_axis": "at 73° to its shortest bond (to Zn)"}, "Au4": {"isomer_shift_mm_per_s": null, "quadrupole_splitting_mm_per_s": 1.27, "Vzz_1e21_V_per_m2": 11.9, "asymmetry": 0.22, "Vzz_axis": "at 88° to its shortest bond (to Zn)"}}}, "structure": {"cell": {"a": 13.211, "b": 7.368, "c": 6.634, "beta": 97.26}, "sites": [["Au", "4i", 0.1242, 0, 0.3482], ["Au", "4i", 0.4612, 0, 0.2855], ["Au", "8j", 0.1085, 0.3003, 0.0768], ["Au", "8j", 0.1902, 0.2183, 0.6973], ["Zn", "2a", 0, 0, 0], ["Zn", "4i", 0.2356, 0, 0.037], ["Zn", "4i", 0.33, 0, 0.5725], ["Al", "4h", 0, 0.2065, 0.5]], "relaxed_in": "r²SCAN", "starting_structure": "a calculated one from the Alexandria database"}, "ground_state": {"method": "r²SCAN", "program": "dft", "energy_above_hull_meV_per_atom": 20, "magnetic_order": "none"}, "notes_on_the_results": {"notes": ["The parameters are for atoms at rest. Velocities are for the γ ray of 77.3 keV. The splitting has the sign of eQVzz, for the ground level's tabulated quadrupole moment Q of +547 mb (Stone, IAEA, INDC(NDS)-0833, 2021). A site's number counts its element's sites in the structure's order.", "At Au1 the isomer shift comes out as +2.80 mm/s.", "At Au2 the isomer shift comes out as +1.59 mm/s.", "At Au2, a coarser mesh of k-points changes the quadrupole splitting by 0.01 mm/s.", "At Au3 the isomer shift comes out as +0.97 mm/s.", "At Au3, a coarser mesh of k-points changes the quadrupole splitting by 0.04 mm/s.", "At Au4 the isomer shift comes out as +1.69 mm/s.", "By Löwdin's projections in the DFT code, Au1's d orbitals hold 9.69 electrons, and dxy + dx²−y² − (dxz + dyz)/2 − dz² is −0.01, with z along the axis of Vzz; Au3's d orbitals hold 9.76 electrons, and dxy + dx²−y² − (dxz + dyz)/2 − dz² is 0.00, with z along the axis of Vzz; Au4's d orbitals hold 9.76 electrons, and dxy + dx²−y² − (dxz + dyz)/2 − dz² is −0.04, with z along the axis of Vzz. These counts move charge from anions to cations, so they compare only between sites with like neighbours, and to about 0.03 electron. A positive imbalance makes Vzz more positive, but uneven p orbitals, which aren't counted, often outweigh it.", "The isomer shift is against a source in Pt, from the density at the nucleus by a straight line that is fitted to the measured shifts of 12 sites. It misses those by nearly a fifth of their range, so the shift isn't given as a value."]}, "run_times": {"this_property": ["r²SCAN single point with electric field gradients (19 atoms, 600 k-points): 27 s on 16 vCPUs (AMD EPYC).", "r²SCAN single point with electric field gradients on a coarser k-mesh as a check (19 atoms, 300 k-points): 60 s on 4 vCPUs (Intel Xeon).", "r²SCAN single point (19 atoms, 300 k-points): 57 s on 16 vCPUs (Intel Xeon).", "Together these used 26 vCPU-minutes."]}}